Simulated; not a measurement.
{"fragment": "RuO2", "formula": "RuO2", "covered_by": "N*, 6 in the cell, or 5.9 a nm²", "face": "Ru(0001)", "about": "Part of a network of reactions for the thermal atomic layer deposition of Ru on itself. The slab was cut from the crystal at rev-vdW-DF2's lattice (a = 2.711, c = 4.276 Å), and is 6.4 Å thick, with its lowest 50% of atoms held. In rev-vdW-DF2's tests of this slab with Cl, CO and an adatom, a finer k-mesh than the energies' moved an energy of adsorption by up to 0.01 eV (0.5%), a wider cell (where the site was the same) by 0.01 eV (0.6%), and more held layers by 0.07 eV (3.3%), where the percentages are of those energies' mean size.", "method": "Plane-wave PAW DFT in our DFT code. rev-vdW-DF2 made the structures and vibrations, from starts that learned potentials proposed, and r²SCAN+rVV10, optB88-vdW and RPBE are single points on those structures. optB88-vdW is close kin to rev-vdW-DF2, so their agreement shows little. RPBE has no dispersion, so it binds large fragments too weakly, to the slab and to each other. A star marks what is adsorbed. Energies are electronic, with no zero-point energy unless they say so. PET-MAD ran with D3 dispersion. The slab is Ru64, with its lowest 32 atoms held, in a cell of 1.02 nm² by 22.5 Å, with a dipole correction. Its k-mesh is 2×2 shifted for structures and 3×3 shifted for energies, which are extrapolated from a Gaussian smearing of 0.2 eV. Each energy had a search for lower electronic states. rev-vdW-DF2's also tested for a magnet, and the other methods have spin only where it found one. In a bond or a structure the slab's atoms are marked (s) and the layer's (l), and z is from the slab's highest atom under the layer alone. Atoms count as bonded within 1.22 times the sum of their covalent radii plus 0.1 Å, and hollows of different stacking aren't told apart. Wavenumbers are with the slab held still, so by the reduced mass the stretch of a bond to one of its atoms is too low, by up to about half where that atom is much the lighter. The layer is held still too, so the stretch of a heavy atom's bond to one of its light atoms can be several times too low. The layer's copies are spectators, and whatever the equation names is added to them. Every structure has that same count, which stay whole on the slab but are arranged anew, and its energy is taken against the layer alone, as its own search arranged it, which needn't be the lowest way. What is added can squeeze the spectators into the rest of a small cell, which can cost more than on a wide face at this coverage. Only a metal atom that is added, bare or in a complex, may bond to spectators, and not if one of its ligands is their like. Any other bond to one counts as another species, and so as another step. Whether such a layer would form, or last at a process's temperature, isn't tested here.", "the_layer_alone_in_rev-vdW-DF2": {"copies_by_their_bonds": {"N to 3 Ru": 6}}, "known_errors": ["Against 9 binding energies of H, O and small molecules on Ru, Rh and Ir, derived from measurements, the mean absolute error was 0.33 eV (29% of the mean size) in rev-vdW-DF2, 0.49 (43%) in r²SCAN+rVV10, 0.33 (29%) in optB88-vdW and 0.29 (25%) in RPBE. In rev-vdW-DF2, all of them were too strong. RPBE's error is mostly that of NH₃ and two alkanes, which it binds too weakly or not at all. In rev-vdW-DF2, 7 differences between them of over 0.2 eV (0.61 on average) were 25% off, and 100% had the right sign. So rev-vdW-DF2 missed our pass mark (0.2 eV and 25%, with differences under 50% off and 85% right in sign). Trends between faces are barely tested. No measured case had a halogen, a precursor or a large ligand, or was on Mo or a compound.", "In all 26 whole reactions that were checked against tabulated enthalpies (of metal halides, carbonyls and RuO₄), all four methods put the way from the gaseous precursor to the film too far uphill, by a mean 1.6 to 1.9 eV a molecule (47% to 57% of the mean size). Their spread doesn't show this error, and how it's shared among the steps is unknown.", "That check is of clean faces. Among spectators only two values were checked, water's binding among O on Ru and CO's barrier to burning among O on Rh (with 0.44 of a layer, against the measured 0.5), and the mean absolute error was 0.18 eV (20% of the mean size) in rev-vdW-DF2, 0.33 (37%) in r²SCAN+rVV10, 0.18 (21%) in optB88-vdW and 0.27 (30%) in RPBE. These are too few for a pass.", "A lower arrangement may exist. A fragment that is no step's reactant has seldom had such a start.", "Of 161 random states and tops on covered faces, a search twice as long from another seed found one lower by over 0.1 eV for 29 (18%), by 1.12 eV at most, and only a higher one for 25. It found one for 1 of the 2 that had none.", "In 14 random cases with no spin in the narrower cells, VASP's r²SCAN+rVV10 gave the saddles' heights over their two ends within 0.008 eV of this program's on average (1.0% of their mean size), and 0.04 eV at worst."], "search": "The learned potential PET-MAD relaxed 56 starts, and then 32 changes to the lowest. Another learned potential relaxed the lowest again. DFT relaxed 5 of the proposed structures.", "reaction": "RuO2(g) → RuO2*", "its_energy_eV": {"covered": {"rev-vdW-DF2": -4.05, "r²SCAN+rVV10": -4.38, "optB88-vdW": -3.99, "RPBE": -2.9, "range": "1.48 eV, 39% of their mean size (0.39 eV without RPBE)", "signs": "agree"}, "clean": {"rev-vdW-DF2": -5.03, "r²SCAN+rVV10": -5.51, "optB88-vdW": -4.96, "RPBE": -3.54}}, "rise_from_the_clean_face_eV": {"rev-vdW-DF2": 0.98, "r²SCAN+rVV10": 1.12, "optB88-vdW": 0.97, "RPBE": 0.64, "range": "0.48 eV, 52% of their mean size (0.15 eV without RPBE)", "signs": "agree"}, "in_rev-vdW-DF2": {"bonded": "Ru to 3 Ru; O to 1 Ru", "bonded_on_the_clean_face": "Ru to 3 Ru; O to 2 Ru (×2)", "bonds_to_the_slab_Å": {"Ru1–Ru(s)": [2.52, 2.58, 2.84], "O3–Ru(s)": [2.05]}, "own_bonds_Å": {"Ru1–O2": 1.67, "Ru1–O3": 1.79}, "bader_charge_e": -0.32, "bader_charges_e": {"Ru1": 1.09, "O2": -0.62, "O3": -0.78}, "work_function_eV": {"the_layer_alone": 5.84, "with_it": 6.08}, "wavenumbers_cm-1": "73 81 124 147 167 209 377 725 943", "to_the_nearest_spectators_Å": ["O3–N(l) 3.20", "Ru1–N(l) 3.32", "O3–N(l) 3.36"], "structure_Å": "Ru1 0.00 0.00 2.05; O2 -0.04 1.23 3.18; O3 0.14 -1.78 1.94; Ru(s) -1.16 0.53 -0.12; Ru(s) 0.15 -1.86 -0.10; Ru(s) 1.47 0.43 -0.03; N(l) -2.44 -3.44 1.03; N(l) 2.93 1.17 1.03; N(l) 2.95 -3.36 1.00"}, "run_times": ["a search for a fragment's layers with the learned potential PET-MAD (84 atoms): 798 s on 16 vCPUs (AMD EPYC).", "anneals by molecular dynamics, and relaxations with a learned potential, and not DFT (70 atoms): 89 s on one shared H100.", "relaxations with a learned potential, and not DFT, 2 runs (70 to 73 atoms): 1 s each on one shared H100.", "rev-vdW-DF2 relaxation of a slab in our DFT code, 9 runs (70 to 73 atoms): 25 to 236 s each on 16 vCPUs (AMD EPYC, Intel Xeon).", "rev-vdW-DF2 single point on a slab in our DFT code, with a search for lower electronic states, 3 runs (70 to 73 atoms): 19 to 538 s each on 16 vCPUs (AMD EPYC).", "a search for a fragment's poses with the learned potential PET-MAD (67 atoms): 90 s on 16 vCPUs (AMD EPYC).", "a search for a fragment's poses among spectators with the learned potential PET-MAD (73 atoms): 134 s on 16 vCPUs (AMD EPYC).", "r²SCAN+rVV10 single point on a slab in our DFT code, with a search for lower electronic states, 2 runs (70 to 73 atoms): 133 to 230 s each on 16 vCPUs (AMD EPYC).", "optB88-vdW single point on a slab in our DFT code, with a search for lower electronic states, 2 runs (70 to 73 atoms): 35 to 70 s each on 16 vCPUs (AMD EPYC, Intel Xeon).", "RPBE single point on a slab in our DFT code, with a search for lower electronic states, 2 runs (70 to 73 atoms): 33 to 36 s each on 16 vCPUs (AMD EPYC).", "rev-vdW-DF2 force constants of an adsorbate by finite differences in our DFT code (73 atoms): 926 s on 16 vCPUs (Intel Xeon)."]}